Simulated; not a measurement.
{"formula": "K3Ac2ScS6", "space_group": "C2/m", "property": "spin–orbit splittings at the band edges", "method": {"name": "r²SCAN with spin–orbit coupling", "program": "dft", "known_error": "In our tests on 11 semiconductors with no atom heavier than tellurium, r²SCAN's split-off energies were typically 5% under the measured ones (in Carrier and Wei, arXiv:cond-mat/0403409), while its gaps are usually too narrow, and its spin splittings have had only one test against measurement (Sakano et al., arXiv:1205.3005)."}, "notes": ["The bands, and so the gap, were made self-consistent with spin–orbit coupling, with no atom moved.", "The crystal has an inversion, which with time reversal keeps every level twofold, so no band's spins are split.", "Coordinates of k are in the reciprocal axes of the conventional cell.", "The remaining notes are on the crystal's structure and ground state.", "The gap in r²SCAN+rVV10 is typically 20 to 30% too narrow, by our tests."], "structure": {"cell": {"a": 7.307, "b": 12.66, "c": 7.684, "beta": 108.58}, "sites": [["K", "2a", 0, 0, 0], ["K", "4g", 0, 0.3327, 0], ["Sc", "2d", 0, 0.5, 0.5], ["Ac", "4h", 0, 0.1665, 0.5], ["S", "4i", 0.2679, 0, 0.7072], ["S", "8j", 0.2209, 0.3488, 0.7089]], "relaxed_in": "r²SCAN+rVV10", "starting_structure": "a calculated one from the Alexandria database"}, "values": {"r²SCAN_gap_without_the_coupling_eV": 2.81, "r²SCAN_gap_with_the_coupling_eV": 2.75, "valence_top_at": "Γ", "conduction_bottom_at": "zone-boundary point k = (0, 1, 0)", "valence_spin_splitting_meV": 0, "valence_spin_splitting_coefficient_α_eV_Å": 0, "conduction_spin_splitting_meV": 0, "conduction_spin_splitting_coefficient_α_eV_Å": 0}, "ground_state": {"method": "r²SCAN+rVV10", "program": "dft", "energy_above_hull_meV_per_atom": 43, "magnetic_order": "none"}, "notes_on_the_results": {"notes": ["Without the coupling, neither edge is a threefold level that lies clear of the other bands, so no split-off energy is given."]}, "run_times": {"this_property": ["r²SCAN single point, 2 runs (12 atoms): 16 s (30 k-points) and 56 s (5×5×5 k-mesh) on 4 vCPUs (Intel Xeon).", "r²SCAN single point with band energies (12 atoms, 30 k-points, bands at 77 k-points): 17 s on 16 vCPUs (Intel Xeon).", "r²SCAN single point with band energies (12 atoms, 30 k-points, bands at 18 k-points): 25 s on 4 vCPUs (Intel Xeon).", "r²SCAN+SOC single point with band energies (12 atoms, 30 k-points, with a search for the band edges over many further k-points): 6.2 min on 16 vCPUs (Intel Xeon).", "Together these used 1.8 vCPU-hours."]}}